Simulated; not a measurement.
{"formula": "KMoOCl4", "space_group": "P2_1/c", "property": "magnetic ground state among collinear orders", "method": {"name": "r²SCAN+U+rVV10 (U = 2.7 eV on Mo)", "program": "dft", "known_error": "On oxides and halides with a U in our tests, it told rightly whether a magnet has a net moment or is an antiferromagnet in 158 of 184, missed measured ordered moments by 0.3 μB on average, and gave an order to 10 of 11 that really have none. Its competing phases and elements may have used any of our builds. Put on one zero, their energies agreed within 0.13 meV per atom in nine of ten, but about one magnetic run in fifty ended in another state."}, "notes": ["The moments are spins alone, and a site's is that within a sphere whose radius is about 0.4 of its atom's shortest bond. That holds only a third to three quarters of a 4d or 5d ion's spin.", "A label such as Mo1 counts that element's sites, in the structure's order.", "A U can give moments to a compound with one d electron that really has none, as it does the metal SrVO₃, and VO₂, whose ions really pair."], "caution": "Some of these results are doubtful; see the notes after them.", "structure": {"cell": {"a": 6.546, "b": 9.015, "c": 22.897, "beta": 92.59}, "sites": [["K", "4e", 0.1747, 0.2147, 0.034], ["K", "4e", 0.2469, 0.0098, 0.2643], ["Mo", "4e", 0.222, 0.6079, 0.1193], ["Mo", "4e", 0.286, 0.0197, 0.863], ["O", "4e", -0.0012, 0.5349, 0.135], ["O", "4e", 0.5071, 0.543, 0.3407], ["Cl", "4e", 0.0486, 0.672, 0.339], ["Cl", "4e", 0.1158, 0.6422, 0.5953], ["Cl", "4e", 0.1615, 0.1477, 0.7788], ["Cl", "4e", 0.2387, 0.5665, 0.0179], ["Cl", "4e", 0.2849, 0.5744, 0.4596], ["Cl", "4e", 0.3431, 0.6939, 0.2122], ["Cl", "4e", 0.3776, 0.2535, 0.9072], ["Cl", "4e", 0.4406, 0.1008, 0.6328]], "relaxed_in": "r²SCAN+U+rVV10 (U = 2.7 eV on Mo)", "starting_structure": "a calculated one from the Materials Project"}, "values": {"magnetic_order": "antiferromagnetic", "kind_of_order_is_decided_in_this_method": false, "net_moment_μB_per_formula_unit": 0.0, "site_moments_μB": {"Mo1": [0.4, -0.4], "Mo2": [0.4, -0.4], "O1": [0.09, -0.09], "O2": [0.09, -0.09]}, "list_of_orders": [{"order": "the ground state's order (spins opposed in none of the Mo1–Mo2 pairs at 4.66 Å, all at 5.70 Å and all of the Mo1–Mo1 pairs at 6.37 Å)", "energy_meV_per_magnetic_atom": -0.2}, {"order": "spins opposed in none of the Mo1–Mo2 pairs at 4.66 Å, none at 5.70 Å and all of the Mo1–Mo1 pairs at 6.37 Å", "energy_meV_per_magnetic_atom": -0.2}, {"order": "spins opposed in none of the Mo1–Mo2 pairs at 4.66 Å, half at 5.70 Å and half of the Mo1–Mo1 pairs at 6.37 Å", "energy_meV_per_magnetic_atom": -0.1}, {"order": "spins opposed in all of the Mo1–Mo2 pairs at 4.66 Å, none at 5.70 Å and all of the Mo1–Mo1 pairs at 6.37 Å", "energy_meV_per_magnetic_atom": -0.1}, {"order": "parallel spins", "energy_meV_per_magnetic_atom": 0}]}, "ground_state": {"method": "r²SCAN+U+rVV10", "program": "dft", "energy_above_hull_meV_per_atom": 0}, "notes_on_the_results": {"notes": ["By their coarse meshes of k-points, the list's energies can be several meV off.", "The lowest orders that were compared lie within 1 meV per magnetic atom of each other, so in this method the crystal would order only below about 10 K, if at all, unless other pairs of spins couple more strongly.", "The magnetic order is undecided, since the lowest states are too close to rank with confidence. One of them has a net moment of 0.5 μB per formula unit, and the values are for another. Spins are parallel out to 4.76 Å, and opposed in all of the Mo1–Mo2 pairs at 5.70 Å and in all of the Mo1–Mo1 pairs at 6.37 Å. The spins form alternating (001) layers, 5.6 to 5.9 Å apart.", "This is the lowest state found from 46 collinear starts. The list's distances and energies, per Mo, are from rougher runs with fewer k-points, on the structure relaxed from parallel spins. With the full k-points, and relaxed only where that promised a gain, this state lies 0.2 meV per Mo below parallel spins. Relaxing this order promised next to no gain, so its structure is the one to which the parallel start relaxed. The gap depends on the order: in r²SCAN+U+rVV10 and on the same k-points, another state, with a net moment of 0.5 μB per formula unit, has a gap that is 0.08 eV narrower. In the rougher runs, an opposed order at 0.0 meV per Mo has a gap in r²SCAN+U+rVV10 that is 0.14 eV wider than parallel spins'. The list leaves out further states, from −0.1 up.", "The electrons with a U may settle in several states, and this is the lowest that a search found in this cell.", "The gap in r²SCAN+U+rVV10 may be too narrow, but a U on Mo or W can also open a gap in a crystal that is really a metal."]}}